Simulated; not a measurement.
{"formula": "NiAl2O4", "space_group": "Cm", "property": "relaxed structure and formation energy", "method": {"name": "r²SCAN+U (U = 2.4 eV on Ni)", "program": "dft", "known_error": "On oxides and halides with a U in our tests, it missed measured formation enthalpies by 0.03 eV per atom and volumes by 1% on average. Its competing phases and elements may have used any of our builds. Put on one zero, their energies agreed within 0.13 meV per atom in nine of ten, but about one magnetic run in fifty ended in another state."}, "notes": ["A learned potential took the relaxation's first steps, and DFT finished it. No distortion of lower symmetry was looked for, except any that an order of spins or orbitals brings, so the crystal may be unstable against one.", "The hull is built from a list of measured and predicted phases of these elements, in the same method. Most of those were relaxed by a learned potential and then loosely by DFT, which in a few left the potential's cell as it was.", "The energies of the metals with a U, and of O₂, F₂ and Cl₂, each have a shift that is fitted to measured formation enthalpies.", "A label such as Ni1 counts that element's sites, in the structure's order.", "The formation energy is relative to Ni's fitted energy, fcc Al and O₂'s fitted energy.", "Its gap is called direct or indirect in the zone of the magnetic cell, which is twice as large as the crystal's primitive cell and folds its bands.", "In our tests on oxides of divalent Mn or Ni, the gap in r²SCAN with a U was mostly too narrow, by up to 1.8 eV.", "r²SCAN+U can choose the wrong magnetic order, or give one to a crystal that really has none."], "caution": "Some of these results are doubtful; see the notes after them.", "structure": {"cell": {"a": 9.872, "b": 5.723, "c": 18.761, "beta": 99.86}, "sites": [["Ni", "2a", 0, 0, 0], ["Ni", "2a", 0.037, 0, 0.5935], ["Ni", "2a", 0.1226, 0, 0.8747], ["Ni", "2a", 0.247, 0, 0.7502], ["Ni", "2a", 0.5059, 0, 0.499], ["Ni", "2a", 0.6315, 0, 0.3749], ["Ni", "2a", 0.7541, 0, 0.2495], ["Ni", "2a", 0.877, 0, 0.1247], ["Al", "2a", 0.227, 0, 0.158], ["Al", "2a", 0.281, 0, 0.3403], ["Al", "2a", 0.3783, 0, 0.6217], ["Al", "2a", 0.4729, 0, 0.908], ["Al", "2a", 0.5268, 0, 0.0917], ["Al", "2a", 0.7256, 0, 0.6546], ["Al", "2a", 0.7729, 0, 0.8435], ["Al", "2a", 0.9817, 0, 0.4083], ["Al", "4b", 0.0041, 0.2502, 0.2497], ["Al", "4b", 0.2498, 0.25, 0.0002], ["Al", "4b", 0.2581, 0.2484, 0.4988], ["Al", "4b", 0.4981, 0.2521, 0.7507], ["O", "2a", 0.0518, 0, 0.6993], ["O", "2a", 0.0646, 0, 0.1916], ["O", "2a", 0.1951, 0, 0.0592], ["O", "2a", 0.2116, 0, 0.5567], ["O", "2a", 0.3126, 0, 0.4371], ["O", "2a", 0.3104, 0, 0.9416], ["O", "2a", 0.4439, 0, 0.3068], ["O", "2a", 0.4429, 0, 0.8087], ["O", "2a", 0.5551, 0, 0.6877], ["O", "2a", 0.5589, 0, 0.1897], ["O", "2a", 0.6888, 0, 0.0575], ["O", "2a", 0.7004, 0, 0.5579], ["O", "2a", 0.8047, 0, 0.9413], ["O", "2a", 0.8207, 0, 0.4432], ["O", "2a", 0.9315, 0, 0.8082], ["O", "2a", 0.9493, 0, 0.3093], ["O", "4b", 0.0736, 0.2527, 0.9411], ["O", "4b", 0.0819, 0.2468, 0.4413], ["O", "4b", 0.18, 0.2477, 0.3075], ["O", "4b", 0.1738, 0.2549, 0.8088], ["O", "4b", 0.3235, 0.239, 0.6862], ["O", "4b", 0.3279, 0.247, 0.191], ["O", "4b", 0.4256, 0.2302, 0.5613], ["O", "4b", 0.426, 0.2467, 0.058]], "relaxed_in": "r²SCAN+U (U = 2.4 eV on Ni)", "before_relaxation": {"source": "a calculated one from the Materials Project", "space_group": "Cm", "cell": {"a": 9.956, "b": 5.774, "c": 18.913, "beta": 99.78}, "sites": [["Ni", "2a", 0, 0, 0], ["Ni", "2a", 0.0302, 0, 0.5929], ["Ni", "2a", 0.1239, 0, 0.8746], ["Ni", "2a", 0.2482, 0, 0.7504], ["Ni", "2a", 0.5002, 0, 0.4988], ["Ni", "2a", 0.626, 0, 0.375], ["Ni", "2a", 0.7501, 0, 0.2495], ["Ni", "2a", 0.8751, 0, 0.1248], ["Al", "2a", 0.2247, 0, 0.1582], ["Al", "2a", 0.2755, 0, 0.3402], ["Al", "2a", 0.3749, 0, 0.6217], ["Al", "2a", 0.4741, 0, 0.9081], ["Al", "2a", 0.5252, 0, 0.0916], ["Al", "2a", 0.7248, 0, 0.6549], ["Al", "2a", 0.7739, 0, 0.8434], ["Al", "2a", 0.9761, 0, 0.4083], ["Al", "4b", 0.0001, 0.2502, 0.2497], ["Al", "4b", 0.2498, 0.25, 0.0001], ["Al", "4b", 0.2522, 0.2479, 0.499], ["Al", "4b", 0.4993, 0.2522, 0.7506], ["O", "2a", 0.0534, 0, 0.6991], ["O", "2a", 0.0619, 0, 0.1917], ["O", "2a", 0.1945, 0, 0.0593], ["O", "2a", 0.2065, 0, 0.5576], ["O", "2a", 0.3066, 0, 0.437], ["O", "2a", 0.3112, 0, 0.9416], ["O", "2a", 0.4389, 0, 0.3068], ["O", "2a", 0.4438, 0, 0.8088], ["O", "2a", 0.5545, 0, 0.6874], ["O", "2a", 0.5555, 0, 0.1898], ["O", "2a", 0.6876, 0, 0.0575], ["O", "2a", 0.6953, 0, 0.558], ["O", "2a", 0.8052, 0, 0.9413], ["O", "2a", 0.8148, 0, 0.443], ["O", "2a", 0.9329, 0, 0.8083], ["O", "2a", 0.9448, 0, 0.3094], ["O", "4b", 0.0741, 0.2518, 0.941], ["O", "4b", 0.076, 0.247, 0.4415], ["O", "4b", 0.1755, 0.2487, 0.3077], ["O", "4b", 0.175, 0.2547, 0.8087], ["O", "4b", 0.3236, 0.2399, 0.6864], ["O", "4b", 0.3246, 0.2481, 0.191], ["O", "4b", 0.4204, 0.2297, 0.5608], ["O", "4b", 0.4254, 0.2478, 0.0581]]}}, "values": {"formation_energy_eV_per_atom": -2.767, "energy_above_hull_meV_per_atom": 26, "band_gap_eV": 3.06, "gap_is_direct": true, "least_direct_gap_eV": 3.06, "density_g_per_cm3": 4.49, "volume_Å3_per_atom": 9.32, "magnetic_order": "antiferromagnetic", "kind_of_order_is_decided_in_this_method": true, "net_moment_μB_per_formula_unit": 0.0, "dimensions_of_bonding": 3, "is_polar": true, "nearest_neighbours_Å": {"Al–O": 1.77, "Ni–O": 1.93}, "neighbours": {"Ni1, Ni3, Ni4, Ni5, Ni6, Ni7 and Ni8": "6 O at 2.00 to 2.08 Å [NiO₆ octahedron, angles 82 to 98°]", "Ni2": "4 O (2 at 1.93, 1 at 1.96 and 1 at 1.97 Å) [NiO₄ tetrahedron, angles 105 to 116°]", "Al1, Al2, Al4, Al5, Al7 and Al8": "4 O at 1.77 to 1.83 Å [AlO₄ tetrahedron, angles 105 to 111°]", "Al3, Al9, Al10, Al11 and Al12": "6 O at 1.84 to 2.01 Å [AlO₆ octahedron, angles 83 to 96°]", "Al6": "4 O (1 at 1.79, 2 at 1.82 and 1 at 1.89 Å) [AlO₄ tetrahedron]", "O1 and O23": "2 Al at 1.84 to 1.86 Å and 2 Ni at 1.93 to 2.01 Å", "O2, O3, O4, O5, O7, O8, O10, O11, O12, O13, O14, O15, O16 and O21": "3 Al at 1.79 to 1.97 Å and 1 Ni at 1.96 to 2.08 Å", "O6": "3 Al (1 at 1.82 and 2 at 1.96 Å) and 1 Ni at 2.05 Å", "O9": "4 Al (1 at 1.89, 1 at 1.96 and 2 at 2.01 Å)", "O17, O18, O19, O20, O22 and O24": "2 Al at 1.77 to 1.90 Å and 2 Ni at 2.02 to 2.03 Å"}, "shortest_distances_of_other_pairs_Å": {"Al–Al": 2.8, "Ni–Al": 2.81, "Ni–Ni": 2.81}, "lowest_mixture_of_other_formulas": [{"formula": "Al2O3", "space_group": "R-3c", "share_of_atoms": 0.714, "formation_energy_eV_per_atom": -3.397, "structure_is_from": "the Materials Project"}, {"formula": "NiO", "space_group": "Fm-3m", "share_of_atoms": 0.286, "formation_energy_eV_per_atom": -1.234, "structure_is_from": "the Materials Project"}], "energy_above_that_mixture_meV_per_atom": 12}, "measured": ["Measured on NiAl2O4 (spinel, Fd-3m): density 4.5 g/cm³ (X-ray density).", "Measured on NiAl2O4 (cubic, Fd-3m): density 4.45 g/cm³ (theoretical density).", "Measured on NiAl2O4 (spinel, Fd-3m): density 4.51 g/cm³ (X-ray density).", "Measured on NiAl2O4 (Fd-3m): formation enthalpy -459.25 kcal/mol (298 K).", "Measured on NiAl2O4 (Fd-3m): formation enthalpy -2.844 eV/atom (298 K, Kubaschewski's thermochemical tables).", "Measured on NiAl2O4 (spinel, Fd-3m): optical gap 3.34 eV (ceramic, 298 K, UV-Vis absorption).", "Measured on NiAl2O4 (spinel, Fd-3m): optical gap 3.34 eV (ceramic, 298 K, direct-transition plot, UV-Vis absorption)."], "notes_on_the_results": {"notes": ["Through its 4 to 6 O, each Ni shares edges with 0 to 2 Ni and 0 to 5 Al, and corners with 0 to 3 Ni (Ni–O–Ni 112 to 116°) and 4 to 9 Al. Through its 4 to 6 O, each Al shares edges with 0 to 4 Ni and 0 to 4 Al, and corners with 0 to 6 Ni and 3 to 9 Al (Al–O–Al 123 to 129°).", "The crystal lies 26 meV per atom above another structure of this formula, one from OQMD in space group P4_122. That structure has a formation energy of −2.794 eV per atom and 9.3 Å³ per atom, and is listed with 28 atoms in its primitive cell. On its own mesh of k-points, that structure's gap is 3.7 eV in r²SCAN+U (a full calculation may find another magnetic order, and a gap that differs by about 1 eV).", "Another structure of this formula, one from the Materials Project in space group C2/c, lies 35 meV per atom above the crystal.", "Occupations of the d shells' natural orbitals, out of 1 for each spin, with U = 2.4 eV on Ni: Ni1, majority 1.00 × 5 and minority 1.00 × 2, 0.99, 0.16, 0.15; Ni2, majority 1.00 × 2, 0.99 × 3 and minority 1.00 × 2, 0.99, 0.13, 0.11; Ni3, majority 1.00 × 5 and minority 1.00 × 2, 0.99, 0.16, 0.15; Ni4, majority 1.00 × 4, 0.99 and minority 1.00 × 3, 0.16, 0.15. Other sites are left out.", "The electrons with a U may settle in several states, and this is the lowest that a search found in this cell."]}, "run_times": {"relaxation_and_ground_state": ["The learned potential PET-OMat, first guess at the structure, which DFT may not use (56 atoms): 17 s on 4 vCPUs (AMD EPYC).", "r²SCAN+U single point, 59 runs (spin-polarised): from 17 s (56 atoms, 16 k-points, light settings) to 3.9 min (112 atoms, 49 k-points) on 16 vCPUs (AMD EPYC), summing to 41 min.", "r²SCAN+U single point (56 atoms, 16 k-points, light settings): 28 s on 4 vCPUs (AMD EPYC).", "r²SCAN+U search for the lowest filling of the orbitals, 2 runs (spin-polarised, light settings): 2.3 min (56 atoms, 9 k-points) and 2.4 min (112 atoms, 6 k-points) on 16 vCPUs (AMD EPYC).", "r²SCAN+U relaxation (56 atoms, 16 k-points, spin-polarised, 5 steps): 51 s on 16 vCPUs (AMD EPYC).", "r²SCAN+U single point with band energies, 2 runs (112 atoms, 49 k-points, spin-polarised): 5.3 min (bands at 35 k-points) and 6.2 min (bands at 32 k-points) on 16 vCPUs (AMD EPYC).", "Together these used 15 vCPU-hours."]}}